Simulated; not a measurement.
{"formula": "NaCoCl4", "space_group": "P-1", "property": "effective masses", "method": {"name": "r²SCAN+U without spin–orbit coupling or phonons, as the bare bands' conductivity masses, averaged over each edge's carriers at 300 K", "program": "The DFT code and BoltzTraP2 26.3.1"}, "notes": ["A carrier's mass is the harmonic mean over directions.", "The distance to the next band is the least at one k-point, among the states within 0.1 eV of the edge.", "The moments are held in their order, which a real crystal may have lost at 300 K. Another order, even of nearly the same energy, can halve or double a heavy mass.", "These masses can depend strongly on the U, and with the same U two codes differed by a quarter in one of our tests. Real carriers in such a crystal may hop as small polarons, which are left out.", "The remaining notes are on the crystal's structure and ground state.", "In our tests on five chlorides and bromides, the gap in r²SCAN with a U was up to 1.5 eV too narrow.", "r²SCAN+U can choose the wrong magnetic order, or give one to a crystal that really has none.", "With a U, an order of the d orbitals can distort a crystal far more than it really does."], "caution": "Some of these results are doubtful; see the notes after them.", "structure": {"cell": {"a": 6.057, "b": 6.981, "c": 8.061, "alpha": 103.16, "beta": 100.06, "gamma": 113.87}, "sites": [["Na", "2i", 0.1405, 0.3486, 0.1342], ["Co", "2i", 0.1813, 0.9095, 0.3672], ["Cl", "2i", 0.0569, 0.8799, 0.6304], ["Cl", "2i", 0.1601, 0.4295, 0.8169], ["Cl", "2i", 0.2924, 0.0112, 0.1353], ["Cl", "2i", 0.4317, 0.7399, 0.4275]], "relaxed_in": "r²SCAN+U (U = 2.3 eV on Co)", "starting_structure": "a calculated one from the Alexandria database"}, "values": {"electron_mass_mₑ": 13, "electron_masses_by_direction_mₑ": {"at 11° from [10−1]": 6.7, "at 28° from the normal to the bc plane": 18, "at 15° from [1−11]": 43}, "electron_density_of_states_mass_mₑ": 11, "effective_density_of_conduction_states_at_300_K_per_cm3": 8.8e+20, "distance_to_the_next_conduction_band_of_its_spin_eV": 0.0, "hole_mass_mₑ": 8.6, "hole_masses_by_direction_mₑ": {"at 24° from [10−1]": 5.2, "at 21° from [111]": 9.7, "at 6° from [1−11]": 18}, "hole_density_of_states_mass_mₑ": 10, "effective_density_of_valence_states_at_300_K_per_cm3": 8.1e+20, "distance_to_the_next_valence_band_of_its_spin_eV": 0.0}, "ground_state": {"method": "r²SCAN+U", "program": "dft", "energy_above_hull_meV_per_atom": 100, "magnetic_order": "antiferromagnetic"}, "notes_on_the_results": {"notes": ["The gap of these bands, 1.21 eV, is well under HSE06's, 2.35, but HSE06 can overstate the gaps of such compounds, so either may be the nearer.", "The magnetic cell is twice as large as the crystal's primitive cell. That folds the bands, so the next band can be the same one, brought from another wavevector.", "The remaining notes are on the crystal's structure and ground state.", "The crystal's relaxation began in space group C2/c with 12 atoms in the primitive cell, and didn't keep that symmetry.", "Another structure of this formula, one built by analogy with a form of NaFeCl₄, in space group P2_12_12_1, lies 23 meV per atom below the crystal."], "on_the_method": {"known_error": "We have no test on magnets or on bands as narrow as its electrons' and holes', whose masses depend strongly on the functional and the U, and whose real carriers often hop as small polarons."}}, "run_times": {"this_property": ["r²SCAN+U single point with band energies, 6 runs (24 atoms, 72 k-points, spin-polarised): from 34 s (bands at 2 k-points) to 4.8 min (bands at 320 k-points) on 16 vCPUs (Intel Xeon), summing to 15 min.", "BoltzTraP2, band interpolation and Boltzmann transport (24 atoms, 30 bands, 393 irreducible k-points): 17 s on 4 vCPUs (AMD EPYC).", "Together these used 4.1 vCPU-hours."]}}